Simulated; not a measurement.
{"formula": "C12HNF10", "space_group": "C2", "property": "effective masses", "method": {"name": "r²SCAN+rVV10 without spin–orbit coupling or phonons, as the bare bands' conductivity masses, averaged over each edge's carriers at 300 K", "program": "The DFT code and BoltzTraP2 26.3.1"}, "notes": ["A carrier's mass is the harmonic mean over directions.", "The distance to the next band is the least at one k-point, among the states within 0.1 eV of the edge.", "A density-of-states mass gives the effective density of states at 300 K, and can lie under the conductivity mass where a band isn't parabolic.", "Coordinates of k are in the reciprocal axes of the conventional cell.", "The remaining notes are on the crystal's structure and ground state.", "In a crystal of molecules, the gap in r²SCAN+rVV10 was typically 35 to 45% narrower than by G₀W₀ in our tests."], "caution": "Some of these results are doubtful; see the notes after them.", "values": {"electron_mass_mₑ": 0.64, "electron_masses_by_direction_mₑ": {"at 12° from [10−1]": 0.56, "along b": 0.62, "at 23° from the normal to the ab plane": 0.78}, "electron_density_of_states_mass_mₑ": 0.64, "effective_density_of_conduction_states_at_300_K_per_cm3": 1.3e+19, "conduction_bottom_at": "Γ", "distance_to_the_next_conduction_band_eV": 0.54, "hole_mass_mₑ": 14, "hole_masses_by_direction_mₑ": {"along c": 9.7, "along b": 15, "normal to the bc plane": 26}, "hole_density_of_states_mass_mₑ": 8.2, "effective_density_of_valence_states_at_300_K_per_cm3": 5.9e+20, "valence_top_at": "zone-boundary point k = (1, 0, −0.5)", "distance_to_the_next_valence_band_eV": 0.58}, "structure": {"cell": {"a": 20.983, "b": 5.926, "c": 4.289, "beta": 103.38}, "sites": [["C", "4c", 0.0566, 0, 0.9597], ["C", "4c", 0.0793, 0.793, 0.0967], ["C", "4c", 0.0957, 0.1087, 0.7832], ["C", "4c", 0.1369, 0.6973, 0.0534], ["C", "4c", 0.1538, 0.0169, 0.7413], ["C", "4c", 0.1743, 0.8082, 0.8739], ["H", "2a", 0, 0.2748, 0], ["N", "2a", 0, 0.1044, 0], ["F", "4c", 0.0458, 0.683, 0.2804], ["F", "4c", 0.076, 0.3087, 0.6497], ["F", "4c", 0.1567, 0.5001, 0.1899], ["F", "4c", 0.1889, 0.1249, 0.5671], ["F", "4c", 0.2289, 0.7152, 0.8261]], "relaxed_in": "r²SCAN+rVV10", "starting_structure": "a measured one from the Crystallography Open Database"}, "ground_state": {"method": "r²SCAN+rVV10", "program": "dft", "energy_above_hull_meV_per_atom": 331, "magnetic_order": "none"}, "notes_on_the_results": {"notes": ["The remaining notes are on the crystal's structure and ground state.", "Its volume ends 6% smaller than in the measured structure from which it began. The calculation leaves out thermal and zero-point expansion."], "on_the_method": {"known_error": "We have no test on crystals of molecules or on bands as narrow as its holes', whose masses depend strongly on the functional, and whose real carriers often hop as small polarons."}}, "run_times": {"this_property": ["r²SCAN+rVV10 single point with band energies, 5 runs (24 atoms, 40 k-points): from 8 s (bands at 61 k-points) to 85 s (bands at 320 k-points) on 16 vCPUs, summing to 3.0 min.", "BoltzTraP2, band interpolation and Boltzmann transport (24 atoms, 2 bands, 350 irreducible k-points): 3 s on 4 vCPUs (AMD EPYC).", "Together these used 48 vCPU-minutes."]}}